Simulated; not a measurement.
{"formula": "K2Sn3Br8", "space_group": "C2/m", "property": "electric field gradients and quadrupole couplings", "method": {"name": "r²SCAN+rVV10", "program": "dft", "known_error": "In our tests on 74 crystals, 83 quadrupole couplings of various elements lay typically 10% from the measured ones, and within 25% four times in five, though small ones can be far off."}, "notes": ["The gradients are for atoms at rest. Vzz is the tensor's principal value of largest size. A coupling is the size of eQVzz/h, for the isotope's tabulated quadrupole moment Q (Stone, IAEA, INDC(NDS)-0833, 2021). A site's number counts its element's sites in the structure's order.", "Spin–orbit coupling is left out, which can move the gradients at and beside Sn. In our tests it moved some heavy elements' by next to nothing, and Bi's in Bi₂Se₃ by over half.", "The remaining notes are on the crystal's structure and ground state.", "The gap of a halide in r²SCAN+rVV10 is typically 25 to 35% too narrow, by our tests."], "caution": "Some of these results are doubtful; see the notes after them.", "values": {"sites": {"K": {"Vzz_1e21_V_per_m2": -0.82, "asymmetry": 0.04, "isotope": "39K", "quadrupole_coupling_size_MHz": 1.19, "highest_NQR_line_MHz": 0.595}, "Sn1": {"Vzz_1e21_V_per_m2": 2.06, "asymmetry": 0.54}, "Sn2": {"Vzz_1e21_V_per_m2": 1.72, "asymmetry": 0.92}, "Br1": {"Vzz_1e21_V_per_m2": 5.34, "asymmetry": 0.01, "Vzz_axis": "along its bonds to K and Sn", "isotope": "79Br", "quadrupole_coupling_size_MHz": 39.8, "highest_NQR_line_MHz": 19.9}, "Br2": {"Vzz_1e21_V_per_m2": -18.6, "asymmetry": 0.02, "Vzz_axis": "at 89° to its shortest bond (to Sn)", "isotope": "79Br", "quadrupole_coupling_size_MHz": 139, "highest_NQR_line_MHz": 69.6}, "Br3": {"Vzz_1e21_V_per_m2": -12.1, "asymmetry": 0.08, "Vzz_axis": "towards a neighbouring K", "isotope": "79Br", "quadrupole_coupling_size_MHz": 90.5, "highest_NQR_line_MHz": 45.3}}}, "structure": {"cell": {"a": 15.934, "b": 8.491, "c": 7.492, "beta": 107.89}, "sites": [["K", "4i", 0.2613, 0, 0.8291], ["Sn", "2a", 0, 0, 0], ["Sn", "4h", 0, 0.255, 0.5], ["Br", "4i", 0.1209, 0, 0.3956], ["Br", "4i", 0.3884, 0, 0.5612], ["Br", "8j", 0.1121, 0.242, 0.8978]], "relaxed_in": "r²SCAN+rVV10", "starting_structure": "a calculated one from the Open Quantum Materials Database"}, "ground_state": {"method": "r²SCAN+rVV10", "program": "dft", "energy_above_hull_meV_per_atom": 57, "magnetic_order": "none"}, "notes_on_the_results": {"notes": ["By Löwdin's projections, Br1's p orbital along the axis of Vzz holds 1.78 electrons, and the two across it 1.83 each on average; Br2's p orbital along the axis of Vzz holds 1.94 electrons, and the two across it 1.74 each on average; Br3's p orbital along the axis of Vzz holds 1.93 electrons, and the two across it 1.78 each on average. These counts move charge from anions to cations, so they compare only between sites with like neighbours, and to about 0.03 electron. In our tests such counts followed large changes of a gradient, but not always those of about 10%.", "Where the asymmetry is near 1, Vzz's sign and axis say little."]}, "run_times": {"this_property": ["r²SCAN+rVV10 single point with electric field gradients (13 atoms, 84 k-points): 11 s on 16 vCPUs (Intel Xeon).", "r²SCAN+rVV10 single point (13 atoms, 84 k-points): 9 s on 16 vCPUs (AMD EPYC).", "Together these used 5.3 vCPU-minutes."]}}